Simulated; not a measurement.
{"formula": "Na5Fe3F14", "space_group": "P2_1/c", "property": "phonon spectrum", "method": {"name": "harmonic phonons by finite displacements in r²SCAN+U", "program": "Our DFT code for the forces and phonopy 4.13 for the interpolation, with our own scripts for the force constants and sums", "known_error": "In our tests of r²SCAN, 11 of 136 crystals with a measured structure had an imaginary mode, and in 7 crystals whose lowest mode was at 20i to 73i cm⁻¹, VASP's lay within 9 cm⁻¹ of it."}, "notes": ["The force constants are from frozen waves at 8 distinct wavevectors, on a superlattice that is at least 14 Å across.", "The LO–TO splitting is from Born charges and ε∞ found by perturbation theory in our DFT code with PBEsol+U, on the crystal as relaxed in PBEsol+U, with a U of 3.5 eV on Fe, so the longitudinal modes and the highest frequency are less sure than the rest.", "The optical frequencies at Γ are without the shift of the longitudinal modes.", "The zone's boundary is listed only where a wave doubles the cell.", "The forces are those of its calculated ferrimagnetic order at 0 K.", "The dispersion's lines are in the reciprocal axes of the conventional cell, and run from Γ up to the wave that doubles the primitive cell. A point with * is interpolated, which is least sure for the lowest branches, and can make a real mode imaginary. At ζ = 0 the longitudinal modes have their shift for that direction. A mode with * that lies below the lowest calculated one may be the interpolation's own error. Only the lowest and the highest modes are listed, and … stands for the rest.", "A negative frequency is an imaginary one.", "Wavevectors q are in the reciprocal axes of the conventional cell.", "The remaining notes are on the crystal's structure and ground state.", "In our tests on five chlorides and bromides, the gap in r²SCAN with a U was up to 1.5 eV too narrow. We have tested no fluoride, whose gap may be several eV too narrow.", "r²SCAN+U can choose the wrong magnetic order, or give one to a crystal that really has none."], "caution": "Some of these results are doubtful; see the notes after them.", "structure": {"cell": {"a": 7.385, "b": 7.293, "c": 12.623, "beta": 124.91}, "sites": [["Na", "2a", 0, 0, 0], ["Na", "4e", 0.0086, 0.2403, 0.735], ["Na", "4e", 0.4942, 0.6913, 0.2517], ["Fe", "2b", 0.5, 0, 0], ["Fe", "2c", 0, 0, 0.5], ["Fe", "2d", 0.5, 0, 0.5], ["F", "4e", 0.1145, 0.6557, 0.1479], ["F", "4e", 0.1455, 0.2138, 0.6063], ["F", "4e", 0.1811, 0.005, 0.8832], ["F", "4e", 0.2525, 0.5789, 0.0007], ["F", "4e", 0.3052, 0.0601, 0.3224], ["F", "4e", 0.4556, 0.5688, 0.6308], ["F", "4e", 0.4927, 0.2524, 0.0551]], "relaxed_in": "r²SCAN+U (U = 2.5 eV on Fe)", "starting_structure": "a measured one from the Crystallography Open Database"}, "values": {"has_imaginary_modes": true, "most_imaginary_frequency_cm-1": -48, "most_imaginary_at": "q = (0, 1/2, 0)", "highest_frequency_cm-1": 625, "optical_frequencies_at_gamma_cm-1": [-46, -39, 33, 39, 63, 68, 71, 73, 77, 79, 79, 82, 84, 88, 89, 94, 99, 104, 105, 110, 110, 110, 114, 119, 121, 125, 126, 128, 130, 131, 134, 138, 140, 149, 156, 156, 158, 158, 161, 162, 163, 169, 170, 174, 174, 175, 181, 184, 184, 187, 192, 193, 198, 201, 202, 203, 206, 209, 211, 212, 215, 219, 221, 223, 224, 226, 228, 231, 232, 236, 236, 240, 242, 244, 246, 249, 254, 259, 260, 261, 265, 273, 275, 276, 277, 281, 283, 285, 288, 290, 291, 293, 296, 297, 308, 319, 324, 382, 383, 398, 400, 401, 401, 414, 418, 420, 425, 428, 454, 455, 468, 477, 478, 484, 490, 498, 507, 507, 511, 512, 514, 546, 549, 551, 552, 552, 588, 606, 608], "highest_longitudinal_frequency_at_gamma_cm-1": 624, "frequencies_at_zone_boundary_cm-1": {"q = (0, 1/2, 0)": [-48, -48, 28, 28, 53, 53, 61, 61, 63, 63, 74, 74, 83, 83, 89, 89, 91, 91, 93, 93, 110, 110, 113, 113, 116, 116, 124, 124, 130, 130, 132, 132, 139, 139, 146, 146, 151, 151, 156, 156, 160, 160, 165, 165, 169, 169, 176, 176, 178, 178, 183, 183, 189, 189, 198, 198, 204, 204, 205, 205, 210, 210, 211, 211, 216, 216, 224, 224, 229, 229, 236, 236, 241, 241, 243, 243, 246, 246, 257, 257, 262, 262, 270, 270, 272, 272, 278, 278, 282, 282, 284, 284, 294, 294, 304, 304, 309, 309, 335, 335, 360, 360, 383, 383, 400, 400, 423, 423, 428, 428, 439, 439, 448, 448, 466, 466, 494, 494, 504, 504, 525, 525, 543, 543, 551, 551, 559, 559, 580, 580, 610, 610], "q = (1/2, 1/2, 0)": [-47, -47, 40, 40, 44, 44, 53, 53, 68, 68, 72, 72, 88, 88, 95, 95, 96, 96, 105, 105, 112, 112, 114, 114, 118, 118, 120, 120, 129, 129, 138, 138, 140, 140, 146, 146, 147, 147, 157, 157, 157, 157, 167, 167, 173, 173, 176, 176, 182, 182, 187, 187, 191, 191, 196, 196, 201, 201, 206, 206, 215, 215, 216, 216, 220, 220, 225, 225, 231, 231, 239, 239, 242, 242, 248, 248, 252, 252, 258, 258, 260, 260, 267, 267, 269, 269, 273, 273, 285, 285, 286, 286, 295, 295, 299, 299, 336, 336, 344, 344, 355, 355, 357, 357, 385, 385, 402, 402, 439, 439, 450, 450, 459, 459, 472, 472, 481, 481, 484, 484, 498, 498, 515, 515, 566, 566, 574, 574, 612, 612, 619, 619], "q = (0, 1/2, 1/2)": [-46, -46, 42, 42, 54, 54, 59, 59, 62, 62, 68, 68, 80, 80, 85, 85, 96, 96, 97, 97, 104, 104, 114, 114, 117, 117, 128, 128, 133, 133, 135, 135, 137, 137, 143, 143, 152, 152, 156, 156, 158, 158, 167, 167, 169, 169, 174, 174, 179, 179, 186, 186, 187, 187, 195, 195, 196, 196, 208, 208, 213, 213, 217, 217, 219, 219, 222, 222, 228, 228, 237, 237, 238, 238, 241, 241, 252, 252, 254, 254, 262, 262, 266, 266, 277, 277, 278, 278, 284, 284, 284, 284, 290, 290, 302, 302, 309, 309, 336, 336, 357, 357, 386, 386, 397, 397, 424, 424, 434, 434, 438, 438, 448, 448, 481, 481, 491, 491, 504, 504, 507, 507, 545, 545, 549, 549, 559, 559, 586, 586, 610, 610], "q = (1/2, 1/2, 1/2)": [-46, -46, 35, 35, 37, 37, 53, 53, 66, 66, 76, 76, 91, 91, 99, 99, 99, 99, 106, 106, 107, 107, 112, 112, 114, 114, 122, 122, 129, 129, 133, 133, 136, 136, 145, 145, 150, 150, 156, 156, 163, 163, 171, 171, 176, 176, 176, 176, 181, 181, 184, 184, 192, 192, 193, 193, 199, 199, 207, 207, 209, 209, 219, 219, 219, 219, 227, 227, 231, 231, 235, 235, 246, 246, 247, 247, 253, 253, 257, 257, 260, 260, 269, 269, 269, 269, 277, 277, 279, 279, 287, 287, 296, 296, 296, 296, 335, 335, 348, 348, 354, 354, 361, 361, 383, 383, 409, 409, 429, 429, 441, 441, 459, 459, 462, 462, 482, 482, 485, 485, 509, 509, 544, 544, 548, 548, 570, 570, 613, 613, 620, 620], "q = (1/2, 0, 0)": [-44, -39, 44, 48, 49, 49, 55, 62, 63, 64, 72, 76, 76, 86, 86, 90, 90, 92, 95, 96, 101, 107, 113, 114, 114, 121, 124, 126, 126, 127, 130, 134, 135, 137, 139, 144, 147, 150, 151, 152, 157, 158, 165, 166, 169, 169, 172, 176, 178, 179, 181, 188, 192, 192, 195, 199, 202, 204, 205, 207, 209, 217, 217, 218, 221, 223, 225, 228, 230, 230, 230, 236, 244, 246, 249, 249, 250, 251, 254, 258, 259, 261, 263, 263, 265, 266, 266, 279, 285, 286, 287, 291, 296, 297, 297, 302, 307, 319, 343, 344, 354, 361, 387, 387, 395, 396, 407, 414, 418, 421, 451, 452, 455, 456, 470, 473, 488, 491, 501, 502, 503, 508, 510, 517, 545, 548, 564, 565, 613, 615, 619, 619], "q = (1/2, 0, 1/2)": [-44, -44, 42, 42, 51, 51, 55, 55, 68, 68, 71, 71, 77, 77, 86, 86, 91, 91, 97, 97, 101, 101, 113, 113, 120, 120, 126, 126, 127, 127, 130, 130, 137, 137, 147, 147, 151, 151, 154, 154, 158, 158, 163, 163, 167, 167, 171, 171, 182, 182, 186, 186, 193, 193, 194, 194, 201, 201, 207, 207, 210, 210, 218, 218, 221, 221, 224, 224, 231, 231, 234, 234, 242, 242, 251, 251, 253, 253, 258, 258, 260, 260, 261, 261, 268, 268, 275, 275, 286, 286, 290, 290, 293, 293, 300, 300, 314, 314, 344, 344, 360, 360, 385, 385, 393, 393, 409, 409, 420, 420, 452, 452, 459, 459, 466, 466, 482, 482, 496, 496, 510, 510, 526, 526, 546, 546, 560, 560, 610, 610, 623, 623], "q = (0, 0, 1/2)": [-36, -36, 31, 31, 46, 46, 52, 52, 64, 64, 71, 71, 84, 84, 86, 86, 90, 90, 97, 97, 99, 99, 107, 107, 114, 114, 118, 118, 126, 126, 134, 134, 136, 136, 143, 143, 148, 148, 152, 152, 159, 159, 164, 164, 171, 171, 174, 174, 181, 181, 184, 184, 188, 188, 196, 196, 202, 202, 205, 205, 209, 209, 213, 213, 221, 221, 227, 227, 228, 228, 234, 234, 237, 237, 245, 245, 249, 249, 252, 252, 255, 255, 270, 270, 272, 272, 280, 280, 284, 284, 290, 290, 291, 291, 293, 293, 300, 300, 321, 321, 385, 385, 392, 392, 406, 406, 418, 418, 421, 421, 434, 434, 467, 467, 485, 485, 498, 498, 504, 504, 511, 511, 522, 522, 550, 550, 551, 551, 593, 593, 607, 607]}, "dispersion_cm-1": {"(ζ, 0, 0)": {"ζ = 0": [-39, -29, 0, 0, 0, 33, 39, 63, 68, 71, 73, 79, 79, 82, 84, 85, 89, "…", 552, 588, 606, 608, 616], "ζ = 1/4*": [-42, -35, 33, 35, 38, 43, 58, 59, 64, 68, 70, 74, 76, 83, 85, "…", 575, 591, 611, 614, 617], "ζ = 1/2": [-44, -39, 44, 48, 49, 49, 55, 62, 63, 64, 72, 76, 76, 86, 86, 90, "…", 565, 613, 615, 619, 619]}, "(0, ζ, 0)": {"ζ = 0": [-46, -29, 0, 0, 0, 33, 39, 63, 68, 71, 73, 77, 79, 81, 82, 87, 88, "…", 552, 583, 589, 606, 608], "ζ = 1/4*": [-48, -38, 23, 29, 34, 38, 56, 66, 66, 68, 71, 76, 77, 83, 84, "…", 563, 578, 584, 608, 609], "ζ = 3/8*": [-49, -44, 25, 31, 42, 51, 61, 62, 65, 68, 71, 75, 81, 86, 86, 87, "…", 568, 572, 583, 610, 610], "ζ = 1/2": [-48, -48, 28, 28, 53, 53, 61, 61, 63, 63, 74, 74, 83, 83, 89, 89, 91, 91, 93, 93, 110, 110, 113, 113, 116, 116, 124, 124, 130, 130, "…", 543, 543, 551, 551, 559, 559, 580, 580, 610, 610]}, "(0, 0, ζ)": {"ζ = 0": [-39, -35, 0, 0, 0, 33, 39, 63, 68, 73, 73, 77, 79, 79, 82, 84, 89, "…", 552, 588, 593, 606, 608], "ζ = 1/4*": [-38, -35, 21, 23, 35, 36, 40, 61, 65, 69, 73, 76, 79, 80, 83, "…", 551, 590, 593, 606, 608], "ζ = 1/2": [-36, -36, 31, 31, 46, 46, 52, 52, 64, 64, 71, 71, 84, 84, 86, 86, 90, 90, 97, 97, 99, 99, 107, 107, 114, 114, 118, 118, 126, 126, "…", 522, 522, 550, 550, 551, 551, 593, 593, 607, 607]}}, "density_of_states": {"bin_width_cm-1": 40, "percent_of_modes": [1, 7, 10, 11, 12, 12, 12, 7, 2, 4, 4, 4, 5, 3, 2, 2], "percent_imaginary": 1.5}, "mean_frequency_cm-1": null, "zero_point_energy_meV_per_atom": null, "vibrational_entropy_J_per_K_mol_atoms": null, "isochoric_heat_capacity_J_per_K_mol_atoms": null}, "ground_state": {"method": "r²SCAN+U", "program": "our DFT code", "energy_above_hull_meV_per_atom": 9, "magnetic_order": "ferrimagnetic", "kind_of_order_is_decided_in_this_method": false}, "notes_on_the_results": {"notes": ["There are imaginary modes at 8 of the 8 wavevectors that were calculated. The lowest calculated mode is 48i cm⁻¹ at q = (0, 1/2, 0). It has 71% of its kinetic energy on Na and 28% on F. Na moves furthest. So the crystal would distort at 0 K, unless zero-point motion prevents it. Heat can make such a structure stable, which harmonic phonons can't show.", "The sums over the modes don't count as values, since they need every mode to be real. With every imaginary mode, which is 1.5% of all, taken as a real one of the same size, the sums over the zone give a mean frequency of 254 cm⁻¹, a zero-point energy of 47.2 meV per atom, and at 298 K an entropy of 26.8 and a heat capacity of 21.5 J/(K·mol of atoms).", "The remaining notes are on the crystal's structure and ground state.", "The magnetic order is undecided, since the lowest states are too close to rank with confidence."]}, "run_times": {"this_property": ["Our DFT code, r²SCAN+U single point, 311 runs (spin-polarised): from 22 s (44 atoms, 32 k-points) to 3.2 min (88 atoms, 16 k-points) on 16 vCPUs, summing to 6.6 h.", "Our DFT code, PBEsol+U single point, 2 runs (44 atoms, spin-polarised): 12 s (18 k-points) and 30 s (72 k-points) on 16 vCPUs (AMD EPYC).", "Our DFT code, PBEsol+U relaxation (44 atoms, 18 k-points, spin-polarised, 5 steps): 40 s on 16 vCPUs (Intel Xeon).", "Our DFT code, PBEsol+U single point with band energies, 2 runs (44 atoms, 72 k-points, spin-polarised): 18 s (bands at 5 k-points) and 47 s (bands at 55 k-points) on 16 vCPUs (AMD EPYC).", "Our DFT code, PBEsol+U DFPT permittivity and Born charges with their ground state (44 atoms, 36 k-points, further k-points of its own for the field's response, spin-polarised): 3.8 min on 16 vCPUs (Intel Xeon).", "phonopy, phonon spectrum and thermal properties from given force constants (44 atoms): 19 s on 4 vCPUs (AMD EPYC).", "phonopy, phonon density of states from given force constants (44 atoms): 5 s on 4 vCPUs (AMD EPYC).", "phonopy, phonon dispersion from given force constants (44 atoms): 3 s on 4 vCPUs (AMD EPYC).", "Together these used 107 vCPU-hours."]}}